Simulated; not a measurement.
{"formula": "LiAsSe2", "space_group": "P1", "property": "Bader charges", "method": {"name": "r²SCAN, with Bader's analysis of the density", "program": "our DFT code", "known_error": "In our tests on over 100 crystals, our DFT code's and VASP's mean charges of an element differed by 0.01 e in the median, and by about 0.3 e at most, in perchlorates, where our DFT code's match a calculation with all the electrons."}, "notes": ["Sites are numbered by element in the order of the structure's list, and are given only where an element's atoms differ by 0.05 e or more.", "A Bader charge is not an oxidation state: in a salt it's usually smaller, and in an alloy it also counts how the atoms share the space.", "Our own script averages the atoms' charges, and gives any maximum of the density on a bond between two like atoms of a non-metal or metalloid to those atoms."], "caution": "The crystal's structure or ground state is in some doubt; see the notes after the results.", "values": {"mean_charges_e": {"Li": 0.9, "As": 0.58, "Se": -0.74}, "charges_of_unlike_sites_e": {"Se1": -0.84, "Se2": -0.86, "Se3": -0.64, "Se4": -0.63}, "mean_basin_volumes_Å3": {"Li": 4.1, "As": 19.5, "Se": 33.1}}, "structure": {"cell": {"a": 5.546, "b": 5.603, "c": 6.732, "alpha": 112.16, "beta": 109.68, "gamma": 91.45}, "sites": [["Li", "1a", 0, 0, 0], ["Li", "1a", 0.2525, 0.7535, 0.4938], ["As", "1a", 0.5168, 0.4265, 0.9747], ["As", "1a", 0.7827, 0.2679, 0.4894], ["Se", "1a", 0.1913, 0.2281, 0.4514], ["Se", "1a", 0.4719, 0.9928, 0.9451], ["Se", "1a", 0.7125, 0.6619, 0.4138], ["Se", "1a", 0.9362, 0.4767, 0.9233]], "relaxed_in": "r²SCAN", "starting_structure": "a calculated one from the Alexandria database"}, "ground_state": {"method": "r²SCAN", "program": "our DFT code", "energy_above_hull_meV_per_atom": 12, "magnetic_order": "none"}, "notes_on_the_results": {"notes": ["The remaining notes are on the crystal's structure and ground state.", "The crystal lies 12 meV per atom above another structure of this formula, a measured one (COD 4102046) in space group Cc.", "At its size, the gap in r²SCAN is typically 20 to 40% too narrow, by our tests, and can be under half the real one."]}, "run_times": {"this_property": ["Our DFT code, r²SCAN single point with Bader charges (8 atoms, 245 k-points): 16 s on 16 vCPUs (Intel Xeon)."]}}